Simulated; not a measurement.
{"formula": "VMo3P2", "space_group": "Immm", "property": "electric field gradients and quadrupole couplings", "method": {"name": "r²SCAN", "program": "dft", "known_error": "In our tests on 74 crystals, 83 quadrupole couplings of various elements lay typically 10% from the measured ones, and within 25% four times in five, though small ones can be far off."}, "notes": ["The gradients are for atoms at rest. Vzz is the tensor's principal value of largest size. A coupling is the size of eQVzz/h, for the isotope's tabulated quadrupole moment Q (Stone, IAEA, INDC(NDS)-0833, 2021). A site's number counts its element's sites in the structure's order."], "caution": "Some of these results are doubtful; see the notes after them.", "structure": {"cell": {"a": 3.147, "b": 4.02, "c": 13.001}, "sites": [["V", "2a", 0, 0, 0], ["Mo", "2c", 0.5, 0.5, 0], ["Mo", "4j", 0.5, 0, 0.3207], ["P", "4j", 0.5, 0, 0.1404]], "relaxed_in": "r²SCAN", "starting_structure": "a calculated one from the Alexandria database"}, "values": {"sites": {"V": {"Vzz_1e21_V_per_m2": -2.86, "asymmetry": 0.24, "Vzz_axis": "along b", "isotope": "51V", "quadrupole_coupling_size_MHz": 3.59, "highest_NQR_line_MHz": 0.766}, "Mo1": {"Vzz_1e21_V_per_m2": -9.22, "asymmetry": 0.01, "isotope": "95Mo", "quadrupole_coupling_size_MHz": 4.91, "highest_NQR_line_MHz": 1.47}, "Mo2": {"Vzz_1e21_V_per_m2": -10.7, "asymmetry": 0.42, "isotope": "95Mo", "quadrupole_coupling_size_MHz": 5.69, "highest_NQR_line_MHz": 1.65}, "P": {"Vzz_1e21_V_per_m2": 2.84, "asymmetry": 0.98}}}, "ground_state": {"method": "r²SCAN", "program": "dft", "energy_above_hull_meV_per_atom": 76, "magnetic_order": "none"}, "notes_on_the_results": {"notes": ["By Löwdin's projections, V's d orbitals hold 4.13 electrons, and dxy + dx²−y² − (dxz + dyz)/2 − dz² is −0.09, with z along the axis of Vzz. These counts move charge from anions to cations, so they compare only between sites with like neighbours, and to about 0.03 electron. A positive imbalance makes Vzz more positive, but uneven p orbitals, which aren't counted, often outweigh it.", "At Mo1, Mo2 and P, a coarser mesh of k-points may change the gradient by up to a quarter, or by 0.04 × 10²¹ V/m² where it is small.", "Where the asymmetry is near 1, Vzz's sign and axis say little."]}, "run_times": {"this_property": ["r²SCAN single point with electric field gradients, 2 runs (6 atoms): 9 s (2,560 k-points) and 16 s (5,145 k-points) on 16 vCPUs.", "r²SCAN single point (6 atoms, 1,024 k-points): 12 s on 4 vCPUs (AMD EPYC).", "Together these used 7.5 vCPU-minutes."]}}